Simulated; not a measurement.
{"formula": "SrCaGaGeN", "space_group": "P2_1/m", "property": "electric field gradients and quadrupole couplings", "method": {"name": "r²SCAN", "program": "dft", "known_error": "In our tests on 74 crystals, 83 quadrupole couplings of various elements lay typically 10% from the measured ones, and within 25% four times in five, though small ones can be far off."}, "notes": ["The gradients are for atoms at rest. Vzz is the tensor's principal value of largest size. A coupling is the size of eQVzz/h, for the isotope's tabulated quadrupole moment Q (Stone, IAEA, INDC(NDS)-0833, 2021)."], "caution": "Some of these results are doubtful; see the notes after them.", "values": {"sites": {"Sr": {"Vzz_1e21_V_per_m2": 3.78, "asymmetry": 0.22, "isotope": "87Sr", "quadrupole_coupling_size_MHz": 27.9, "highest_NQR_line_MHz": 4.63}, "Ca": {"Vzz_1e21_V_per_m2": 1.54, "asymmetry": 0.75, "isotope": "43Ca", "quadrupole_coupling_size_MHz": 1.52, "highest_NQR_line_MHz": 0.306}, "Ga": {"Vzz_1e21_V_per_m2": 17.1, "asymmetry": 0.37, "Vzz_axis": "along c", "isotope": "69Ga", "quadrupole_coupling_size_MHz": 70.8, "highest_NQR_line_MHz": 36.2}, "Ge": {"Vzz_1e21_V_per_m2": -2.68, "asymmetry": 0.5, "isotope": "73Ge", "quadrupole_coupling_size_MHz": 12.7, "highest_NQR_line_MHz": 2.08}, "N": {"Vzz_1e21_V_per_m2": -2.22, "asymmetry": 0.88, "isotope": "14N", "quadrupole_coupling_size_MHz": 1.1, "highest_NQR_line_MHz": 1.07}}}, "structure": {"cell": {"a": 6.769, "b": 3.995, "c": 8.494, "beta": 108.36}, "sites": [["Sr", "2e", 0.1914, 0.25, 0.3765], ["Ca", "2e", 0.1876, 0.25, 0.9669], ["Ga", "2e", 0.5345, 0.25, 0.7734], ["Ge", "2e", 0.6795, 0.25, 0.2882], ["N", "2e", 0.8276, 0.25, 0.8421]], "relaxed_in": "r²SCAN", "starting_structure": "a calculated one from the Open Quantum Materials Database"}, "ground_state": {"method": "r²SCAN", "program": "dft", "energy_above_hull_meV_per_atom": 0, "magnetic_order": "none"}, "notes_on_the_results": {"notes": ["By Löwdin's projections, Ga's p orbital along the axis of Vzz holds 0.60 electrons, and the two across it 0.69 each on average. These counts move charge from anions to cations, so they compare only between sites with like neighbours, and to about 0.03 electron. In our tests an imbalance of under 0.2 electron followed the gradient poorly.", "Where the asymmetry is near 1, Vzz's sign and axis say little.", "The remaining notes are on the crystal's structure and ground state.", "In r²SCAN, a gap as narrow as this crystal's is often half the real one, or less."]}, "run_times": {"this_property": ["r²SCAN single point with electric field gradients (10 atoms, 168 k-points): 13 s on 4 vCPUs (AMD EPYC).", "r²SCAN single point (10 atoms, 168 k-points): 20 s on 4 vCPUs (AMD EPYC).", "Together these used 2.2 vCPU-minutes."]}}